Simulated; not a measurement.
{"formula": "Sr2Au2Al", "space_group": "C2/c", "property": "optical response and colour of a metal", "method": {"name": "r²SCAN", "program": "dft", "known_error": "In our tests on 21 metals, its reflectance near 633 nm missed the measured one by 4 percentage points in the median, but by 19 to 28 in copper, TiN and AuAl₂, and in an earlier test by 38 in VN."}, "notes": ["The spectrum is that of independent particles, without local fields or spin–orbit coupling. The free electrons' damping isn't calculated, but taken as 0.1 eV. The transitions between bands are smeared by 0.1 eV, and their lifetimes, which would smooth peaks and dips, are left out.", "A reflectance is a flat surface's at normal incidence, and the colour is that of its mirror reflection in daylight. They and ε are means over polarisations. The film is free-standing and has that mean ε, and the sunlight is AM1.5G. The sphere is far smaller than the wavelength, and a value for a range is a mean over photon energy.", "r²SCAN puts the filled d bands of Au too high, so any transitions from them begin too low, in a true metal by some tenths of an eV.", "The lowest plasmon is taken as the first energy at which ε₁ rises through zero with an ε₂ under 2, or under 5 if that zero is sharp. The strongest peak of energy loss can lie far higher. Over 8 eV ε₁ often grazes zero, so the plasmon can be many eV wide, and another zero could have counted. Its energy hasn't been tested against measurement."], "values": {"unscreened_plasma_energy_of_free_electrons_eV": 3.64, "least_unscreened_plasma_energy_over_polarisations_eV": 2.85, "polarisation_of_plasmon_and_onset": "in the direction in which the crystal conducts best", "lowest_plasmon_eV": 8.48, "interband_onset_eV": null, "reflectance_percent": {"450 nm": 62, "550 nm": 67, "633 nm": 67, "650 nm": 67}, "permittivity_at_633_nm": {"ε1": -9.6, "ε2": 11}, "interband_ε2": {"0.5 eV": 93, "0.75 eV": 49, "1 eV": 34, "1.25 eV": 24, "1.5 eV": 19, "2 eV": 11, "3 eV": 4.3, "5 eV": 4.6}, "plasmonic_quality_−ε1/ε2_at_633_nm": 0.84, "colour_CIELAB": {"L*": 85, "a*": -1, "b*": 3, "C*": 4}, "sunlight_absorbed_by_an_opaque_piece_percent": 32, "daylight_through_a_10_nm_film_percent": 38, "width_of_hyperbolic_range_eV": 0.0, "absorption_of_a_small_sphere_in_water_um2_per_um3": {"400 to 700 nm": 31, "700 to 1350 nm": 4.9}, "mean_interband_ε2_from_800_to_2500_nm": 39}, "structure": {"cell": {"a": 10.838, "b": 6.166, "c": 8.095, "beta": 102.6}, "sites": [["Sr", "8f", 0.1525, 0.1266, 0.1519], ["Au", "8f", 0.1253, 0.3655, 0.5037], ["Al", "4e", 0, 0.6122, 0.25]], "relaxed_in": "r²SCAN", "starting_structure": "a calculated one from the Alexandria database"}, "ground_state": {"method": "r²SCAN", "program": "dft", "energy_above_hull_meV_per_atom": 49, "magnetic_order": "none"}, "notes_on_the_results": {"notes": ["The free electrons' plasma energy is 3.64 eV (4.6 at 21° from c, 3.2 at 33° from a and 2.9 along b). The plasmon is given for light polarised in the direction in which the crystal conducts best. That polarisation's ε₁ first rises through zero at 4.29 eV, but with an ε₂ of 2.8 that is too damped to count as a plasmon. With such a loss a zero counts only if its width is under a fifth of its energy, and this one's width is 2.43 eV. The lowest zero that is sharp, or has little loss, is the plasmon at 8.48 eV.", "Up to 8 eV, the mean ε₂ of the transitions between bands has a local peak of 6.7 at 5.7 eV. For light polarised in the direction in which the crystal conducts best, the ε₂ of the transitions between bands is already over 1 at 0.3 eV, the lowest energy that is looked at, so no onset is given. A clear window, in which it stays under 1 just above the plasmon, is looked for only where the plasmon lies under 5 eV.", "At 633 nm, by axis, ε is −17 + 7.1i at 26° from c, −8.4 + 13i at 38° from a and −3.4 + 14i along b. Depending on the polarisation, the reflectance runs from 53 to 84%, a contrast of 31 points.", "Between 0.5 and 5 eV, a small sphere of it in water absorbs with its most prominent peak at 3.42 eV, where its cross-section for each volume is 118 μm² per μm³ and ε is −3.1 + 2.5i for the polarisation that absorbs most. The sphere's plasmon needs ε₁ near −3.5 and a small ε₂.", "From 3.84 eV to 4.33 eV, ε₁ is negative for one polarisation and positive for another, and that is the widest of several such stretches. But to count as hyperbolic it has to be larger in size than ε₂ in both, and no such range is 0.05 eV wide. Within that stretch it comes nearest at 4.00 eV, where ε is −0.79 + 2.4i at 17° from a and 0.81 + 2.4i along b.", "The remaining notes are on the crystal's structure and ground state.", "Another structure of this formula, one from Alexandria in space group C2/m, lies 11 meV per atom below the crystal."]}, "run_times": {"this_property": ["r²SCAN single point with independent-particle optics (10 atoms, 245 k-points, 156 bands, k·p interpolation between the k-points): 84 s on 16 vCPUs (Intel Xeon)."]}}